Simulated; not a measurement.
{"formula": "BaBiAuSe3", "space_group": "P2_1/m", "property": "relaxed structure and formation energy", "method": {"name": "r²SCAN+rVV10", "program": "dft"}, "notes": ["DFT took every step of the relaxation. No distortion of lower symmetry was looked for, except any that an order of spins or orbitals brings, so the crystal may be unstable against one.", "The values with spin–orbit coupling rest on a further run, with no atom moved. All the others leave it out. In our tests on four compounds of Pb, formation energies lay 0.12 eV per atom below measured enthalpies on average without the coupling, and 0.03 below with it.", "The hull is built from a list of measured and predicted phases of these elements, in the same method. Most of those were relaxed by a learned potential and then loosely by DFT, which in a few left the potential's cell as it was.", "In our tests the cohesive energies of 22 transition metals missed by 0.4 eV per atom on average, and a compound carries its elements' errors in proportion.", "Without spin–orbit coupling, which lowers free atoms of Tl, Pb, Bi and Po, the cohesive energy is too high.", "A label such as Se1 counts that element's sites, in the structure's order.", "The formation energy is relative to bcc Ba, rhombohedral Bi, fcc Au and trigonal Se.", "Our list of phases has no other structure of this formula, so none was compared.", "Its two gaps alone don't show whether spin–orbit coupling has inverted the bands.", "Without spin–orbit coupling, the gap in r²SCAN+rVV10 of a compound of Pb, Bi or Po can be far wider than the real one, as it is in PbTe and Bi₂Te₃.", "With spin–orbit coupling a gap in r²SCAN+rVV10 is usually too narrow, unless the bands are inverted, so it needn't be nearer the real one than the gap without."], "caution": "Some of these results are doubtful; see the notes after them.", "structure": {"cell": {"a": 8.677, "b": 4.278, "c": 9.463, "beta": 104.02}, "sites": [["Ba", "2e", 0.191, 0.25, 0.2516], ["Bi", "2e", 0.6733, 0.25, 0.154], ["Au", "2e", 0.0869, 0.25, 0.5813], ["Se", "2e", 0.1016, 0.25, 0.8752], ["Se", "2e", 0.5596, 0.25, 0.8402], ["Se", "2e", 0.745, 0.25, 0.4759]], "relaxed_in": "r²SCAN+rVV10", "before_relaxation": {"source": "a calculated one from the Alexandria database", "space_group": "P2_1/m", "cell": {"a": 8.843, "b": 4.329, "c": 9.583, "beta": 103.45}, "sites": [["Ba", "2e", 0.1856, 0.25, 0.2507], ["Bi", "2e", 0.6705, 0.25, 0.1546], ["Au", "2e", 0.0879, 0.25, 0.5835], ["Se", "2e", 0.1062, 0.25, 0.8757], ["Se", "2e", 0.562, 0.25, 0.8429], ["Se", "2e", 0.7494, 0.25, 0.4771]]}}, "values": {"formation_energy_eV_per_atom": -0.947, "energy_above_hull_meV_per_atom": 78, "cohesive_energy_eV_per_atom": 3.73, "band_gap_eV": 0.72, "gap_is_direct": true, "least_direct_gap_eV": 0.72, "density_g_per_cm3": 7.6, "volume_Å3_per_atom": 28.4, "magnetic_order": "none", "formation_energy_with_spin_orbit_eV_per_atom": -0.89, "band_gap_with_spin_orbit_eV": 0.24, "least_direct_gap_with_spin_orbit_eV": 0.31, "dimensions_of_bonding": 3, "is_polar": false, "nearest_neighbours_Å": {"Au–Se": 2.72, "Bi–Se": 2.89, "Ba–Se": 3.29}, "neighbours": {"Ba": "7 Se at 3.29 to 3.46 Å and 1 Au at 3.45 Å", "Bi": "6 Se (1 at 2.89, 4 at 2.95 and 1 at 2.96 Å) [BiSe₆ octahedron, angles 87 to 97°]", "Au": "4 Se (2 at 2.72, 1 at 2.75 and 1 at 2.89 Å), 2 Au at 2.84 Å and 1 Ba at 3.45 Å [AuSe₄ tetrahedron, angles 98 to 119°]", "Se1": "1 Au at 2.75 Å, 2 Bi at 2.95 Å and 3 Ba (2 at 3.31 and 1 at 3.46 Å)", "Se2": "3 Bi (1 at 2.89 and 2 at 2.95 Å) and 2 Ba at 3.30 Å", "Se3": "3 Au (2 at 2.72 and 1 at 2.89 Å), 1 Bi at 2.96 Å and 2 Ba at 3.29 Å"}, "shortest_distances_of_other_pairs_Å": {"Bi–Au": 3.56}, "lowest_mixture_of_other_formulas": [{"formula": "BaBiSe3", "space_group": "P2_12_12_1", "share_of_atoms": 0.833, "formation_energy_eV_per_atom": -1.23, "structure_is_from": "Alexandria"}, {"formula": "Au", "share_of_atoms": 0.167}], "energy_above_that_mixture_meV_per_atom": 78, "lower_form_from_a_second_start": {"space_group": "P2_1/m", "cell": {"a": 8.582, "b": 4.14, "c": 10.506, "beta": 116.87}, "sites": [["Ba", "2e", 0.263, 0.25, 0.2504], ["Bi", "2e", 0.7293, 0.25, 0.1535], ["Au", "2e", 0.1058, 0.25, 0.5065], ["Se", "2e", 0.0707, 0.25, 0.8913], ["Se", "2e", 0.533, 0.25, 0.8634], ["Se", "2e", 0.7078, 0.25, 0.4825]]}}, "notes_on_the_results": {"notes": ["Through its 7 Se, Ba shares faces with 2 Ba, edges with 2 Ba, 4 Bi and 3 Au, and corners with 6 Bi and 3 Au. Through its 6 Se, Bi shares edges with 4 Ba, 4 Bi and 2 Au, and corners with 6 Ba and 1 Au. Through its 4 Se, Au shares edges with 3 Ba, 2 Bi and 2 Au, and corners with 3 Ba, 1 Bi and 2 Au (Au–Se–Au 104°).", "Started from a learned potential's guess instead, DFT relaxes the crystal into another form, with space group P2_1/m and 27.75 Å³ per atom, which is 11 meV per atom lower, and which the energy above the hull doesn't count.", "Neighbours in that form: Ba has 8 Se at 3.27 to 3.48 Å. Bi has 6 Se (5 at 2.74 to 3.00 and 1 at 3.54 Å). Au has 2 Se at 2.59 Å and 2 Au at 2.72 Å [1 more Se at 3.31 Å]. Se1 has 2 Bi at 2.86 Å (93° apart) and 3 Ba (2 at 3.29 and 1 at 3.37 Å). Se2 has 3 Bi (1 at 2.74 and 2 at 3.00 Å) and 2 Ba at 3.27 Å. Se3 has 2 Au at 2.59 Å (106° apart), 3 Ba (2 at 3.40 and 1 at 3.48 Å) and 1 Bi at 3.54 Å. The shortest Ba–Au distance is 3.51 Å and Bi–Au 3.66 Å.", "The other values and the later notes are of the crystal, and not of that form.", "No moments survive from a start with parallel spins.", "The band gap is direct, at Γ. The valence bands are as high at the zone-boundary point k = (0, 0, 0.5), to within 0.01 eV. Here k is in the reciprocal axes of the conventional cell."], "on_the_method": {"known_error": "On compounds with a large volume per atom in our tests, it missed measured formation enthalpies by 0.06 eV per atom and volumes by 1.7% on average. Its competing phases and elements may have used any of our builds. Put on one zero, their energies agreed within 0.13 meV per atom in nine of ten, but about one magnetic run in fifty ended in another state."}}, "run_times": {"relaxation_and_ground_state": ["The learned potential PET-MAD, first guess at the structure, which DFT may not use (12 atoms): 13 s on 4 vCPUs (AMD EPYC).", "r²SCAN+rVV10 single point, 3 runs (12 atoms): from 16 s (36 k-points) to 24 s (30 k-points, spin-polarised) on 4 vCPUs (AMD EPYC), summing to 63 s.", "r²SCAN+rVV10 single point, 7 runs (12 atoms): from 8 s (120 k-points) to 18 s (270 k-points) on 16 vCPUs (AMD EPYC), summing to 89 s.", "r²SCAN+rVV10 relaxation, 4 runs (12 atoms): from 10 s (120 k-points, 2 steps) to 37 s (120 k-points, 11 steps) on 16 vCPUs (AMD EPYC), summing to 73 s.", "r²SCAN+rVV10 single point with band energies, 2 runs (12 atoms, 72 k-points): 8 s (bands at 20 k-points) and 25 s (bands at 135 k-points) on 16 vCPUs (AMD EPYC).", "r²SCAN+rVV10+SOC single point with band energies, 2 runs (12 atoms, 36 k-points): 14 s (bands at 11 k-points) and 18 s (with a search for the band edges over many further k-points) on 16 vCPUs (AMD EPYC).", "Together these used 66 vCPU-minutes."]}}